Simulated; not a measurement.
{"material": "amorphous Zr₅₃Ti₄₇ oxide", "nominal_atomic_percent": {"O": 66.67, "Ti": 15.67, "Zr": 17.67}, "how_its_cells_were_made": "The learned potential PET-MAD-S 1.6 cooled 6 melts of about 102 atoms (starting temperature 3300 to 4000 K) at 73 to 89 K/ps, with its pressure corrected to DFT's, to 45% of their starting temperature, and then to 300 K in a few ps. VASP, in r²SCAN+rVV10 without spin, then relaxed each glass's atoms and volume at 0 K. Springs kept the hot anions from pairing. So fast a quench leaves more disorder than a real glass has, and the composition may really crystallise or unmix.", "cell": "Number 4 of 6. One cell's values scatter about the glass's.", "atoms_in_the_cell": {"O": 68, "Ti": 16, "Zr": 18}, "structure": {"method": "A learned potential's quench, last relaxed in r²SCAN+rVV10 by our DFT code.", "cubic_cell_side_angstrom": 10.687, "positions_angstrom": {"O": [[8.43, 7.73, 1.14], [1.9, 4.35, 0.15], [3.21, 6.95, 0.8], [8.76, 0.19, 6.57], [5.3, 10.58, 2.66], [5.4, 4.3, 7.57], [3.02, 0.31, 5.6], [6.4, 1.58, 0.78], [4.46, 0.04, 10.16], [8.18, 0.94, 4.1], [1.41, 0.37, 9.88], [0.49, 5.37, 4.57], [5.27, 7.18, 9.11], [9.86, 7.92, 4.54], [1.45, 8.48, 5.59], [8.92, 4.91, 0.83], [3.4, 9.33, 7.91], [3.33, 5.37, 8.75], [2.59, 6.52, 4.09], [5.78, 0.6, 5.11], [5.31, 6.92, 3.14], [5.41, 8.4, 0.68], [6.41, 0.98, 7.67], [4.27, 2.77, 10.22], [8.59, 8.31, 6.85], [6.81, 4.21, 2.57], [3.92, 1.48, 7.87], [7.09, 9.81, 10.16], [3.51, 2.73, 5.09], [7.98, 6.05, 3.77], [6.13, 9.16, 7.5], [1.44, 8.59, 2.92], [0.26, 8.81, 7.75], [2.12, 7.8, 9.35], [4.53, 4.73, 1.21], [3.92, 8.88, 4.57], [1.0, 6.41, 7.45], [0.93, 2.67, 4.9], [2.49, 0.37, 2.98], [4.45, 5.01, 4.52], [2.02, 3.94, 2.62], [6.57, 6.1, 0.76], [9.06, 5.96, 6.3], [0.2, 9.13, 0.5], [0.43, 1.12, 7.32], [1.76, 4.11, 6.65], [9.19, 2.84, 5.39], [4.53, 2.55, 2.37], [3.67, 6.93, 6.59], [6.55, 3.41, 5.19], [7.62, 10.15, 1.93], [10.41, 0.46, 1.85], [0.32, 6.31, 2.1], [0.21, 6.14, 9.99], [10.26, 3.04, 10.18], [6.25, 6.46, 5.64], [6.72, 3.72, 10.21], [2.63, 9.36, 0.74], [10.09, 3.12, 2.55], [1.85, 2.62, 8.75], [9.29, 0.46, 9.53], [8.07, 6.05, 9.04], [0.41, 10.63, 4.59], [8.84, 8.46, 9.34], [10.14, 4.5, 8.05], [2.41, 1.71, 0.85], [7.31, 8.81, 4.5], [7.8, 2.98, 7.95]], "Ti": [[4.86, 6.66, 1.46], [8.03, 6.1, 1.89], [4.68, 5.97, 7.82], [7.95, 7.2, 5.31], [5.94, 3.39, 1.25], [1.95, 8.02, 7.48], [5.94, 10.57, 0.86], [3.13, 3.46, 1.24], [3.13, 1.41, 9.74], [1.48, 10.69, 1.27], [2.17, 9.65, 4.29], [0.16, 1.43, 9.1], [0.68, 7.1, 3.82], [4.23, 7.09, 4.75], [6.94, 10.31, 3.65], [6.26, 4.91, 4.34]], "Zr": [[4.14, 1.24, 3.86], [10.2, 9.44, 5.95], [10.16, 1.65, 3.81], [9.09, 9.9, 0.51], [0.15, 4.33, 1.27], [2.15, 2.02, 6.62], [8.61, 4.1, 9.45], [7.54, 1.84, 5.99], [2.44, 4.42, 4.56], [7.85, 9.95, 8.11], [7.08, 7.59, 10.13], [10.33, 4.31, 6.02], [3.85, 8.7, 9.93], [1.26, 7.48, 0.59], [1.45, 4.75, 8.82], [4.78, 10.47, 6.88], [9.74, 6.92, 8.12], [5.77, 2.75, 8.65]]}}, "density": {"method": "The volume that VASP's r²SCAN+rVV10 gave after the learned potential's quench.", "known_error": "It was 4% from the measured density (root mean square) in 45 oxide glasses and dense films.", "g_per_cm3": 4.76}, "thermal_conductivity": {"method": "Calculated by the harmonic theory of Allen and Feldman, in r²SCAN+rVV10 without spin, by our plane-wave PAW DFT code. That relaxed the cell's atoms again at its volume, to 0.003 eV/Å, and found its force constants by perturbation theory, at 500 eV and Γ. They were interpolated to 4×4×4 wavevectors, with the long-ranged forces of the Born charges. A mode's diffusivity sums its couplings to the others by the heat flux, and we gave that sum's delta function a Gaussian's standard deviation of 1.2 meV, which is four spacings of the lower half of the modes. The modes have Bose–Einstein statistics, and the structure is frozen at every temperature. Anharmonicity, the long free paths of sound waves, any electrons' heat and a film's interfaces are left out.", "known_error": "It usually reads low, and it failed its check on films. For about 55 bulk oxide glasses at room temperature, it gave a median 0.8 of the measured value, and 0.65 to 1.1 for eight in ten. About a quarter of those were measured as diffusivities, which we multiplied by our own heat capacities. For 19 oxide and nitride films the median was 0.8 too, but that range was 0.5 to 1.6, and it predicted the changes between one laboratory's films no better than assuming none. In–Zn and In–Ga–Zn oxides read 0.45 to 0.75, and no oxide of Hf or Zr could be checked. Other temperatures are nearly unchecked, and the cold values can be much lower still, as Si₃N₄'s was at 100 K.", "at_300_k_w_per_m_k": 1.1, "along_x_y_and_z_at_300_k_w_per_m_k": [1.14, 1.11, 1.04], "by_temperature_w_per_m_k": {"100 K": 0.495, "150 K": 0.724, "200 K": 0.892, "250 K": 1.01, "300 K": 1.1, "400 K": 1.2, "500 K": 1.26, "600 K": 1.3}}, "dielectric_response": {"method": "Perturbation theory in r²SCAN+rVV10 by our DFT code, on a shifted 2×2×2 mesh, with the ions' part from the harmonic modes at Γ. One soft mode can dominate that part in a cell.", "known_error": "These weren't themselves checked against measurements. In 356 oxide cells both constants were a median 2% above those of a method in VASP, whose static constant erred by about 25% against measured oxides. That one was 1.6 to 1.8 times too high for five of nine films with much La or Zr, and only 0.4 to 0.6 of the four highest measured constants, those of Nb₂O₅, SrTa₂O₆, LaLuO₃ and a bismuth borate.", "electronic_dielectric_constant": 5.07, "static_dielectric_constant": 24.0, "mean_born_charges_e": {"O": -2.63, "Ti": 5.13, "Zr": 5.36}}, "run_times": ["r²SCAN+rVV10 relaxation, perturbation theory with a field and Allen–Feldman sums in our DFT code (102 atoms): 517 s on 16 vCPUs (AMD EPYC)."]}